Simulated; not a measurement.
{"formula": "AgGa2AsSe2", "space_group": "I-4m2", "property": "point defect", "of": {"defect": "Ga on Ag's site"}, "method": {"name": "r²SCAN+rVV10 supercell at one k-point, searched from several starting structures in PBEsol, corrected for its size, and set against HSE06's band edges", "program": "VASP 6.6.1, with our DFT code for the band edges and the permittivity, and pydefect 0.10.1 for the correction", "known_error": "This sort of defect wasn't checked systematically, but donors' levels deeper than 0.1 eV were 0.4 eV from measured ones on average, and anion vacancies' 0.6 eV; formation energies were 0.5 eV off for Schottky and Frenkel pairs, nearly all in halides, and a like calculation of neutral oxygen vacancies was 0.8 eV off."}, "notes": ["Charges from +2 to 0 were calculated, in a supercell of 54 atoms whose images lie 11.9 Å apart. There, at one mean-value k-point, away from Γ, VASP relaxed twelve defect structures with PBEsol, and then, with r²SCAN+rVV10, the best at each charge that the defect held. A relaxation stops, often at its first step in the second functional, once it is predicted to gain under 4 meV more in the first or 8 meV in the second, and that gain is counted. One that runs out of steps may have up to 50 meV left. The size correction (after Kumagai and Oba) uses a static permittivity of 9.8 to 11.4 by axis, from our DFT code's perturbation theory with r²SCAN. That functional gives this crystal a direct gap of only 0.40 eV, so the permittivity is a rough one, from a coarse k-mesh that avoids the points of high symmetry.", "Only the nearest neighbours are listed, so longer bonds may be left out.", "The remaining notes are on the crystal's structure and ground state.", "r²SCAN+rVV10 puts Cu's and Ag's filled d levels too high, so such a compound's gap is typically 0.6 to 1.1 eV too narrow, and can close."], "caution": "Some of these results are doubtful; see the notes after them.", "values": {"host_band_gap_eV": 0.92, "stable_charges": null, "transition_levels": [{"charges": "+2/+1", "above_valence_band_eV": null, "below_conduction_band_eV": null}, {"charges": "+1/0", "above_valence_band_eV": null, "below_conduction_band_eV": null}], "formation_energy_with_fermi_level_at_valence_band_top_eV": {"+2": 0.26, "+1": null, "0": 1.46}, "formation_energy_with_fermi_level_in_mid_gap_eV": null, "growth_for_these_energies": {"favours_the_defect": "most", "chemical_potentials_from_elements_at_0_K_eV": {"Ga": -0.77, "Ag": 0.0}, "in_equilibrium_with": ["the phases into which the crystal would decompose, in its place", "elemental Ag", "solid AgGaSe₂ from the Materials Project", "solid Ga₂Se₃ from the Materials Project"]}, "opposite_growth": {"chemical_potentials_from_elements_at_0_K_eV": {"Ga": -0.88, "Ag": 0.0}, "in_equilibrium_with": ["the phases into which the crystal would decompose, in its place", "elemental Ag", "elemental As", "solid GaAs from the Materials Project"], "adds_to_formation_energy_eV": 0.12}, "unpaired_electrons": {"+2": 0, "+1": 1, "0": 0}}, "structure": {"cell": {"a": 3.963, "c": 18.236}, "sites": [["Ag", "2a", 0, 0, 0], ["Ga", "4e", 0, 0, 0.3273], ["As", "2c", 0, 0.5, 0.25], ["Se", "4f", 0, 0.5, 0.5946]], "relaxed_in": "r²SCAN+rVV10", "starting_structure": "a calculated one, made by putting other elements into a structure from the Materials Project or the Crystallography Open Database and relaxing it with the learned potential PET-OMat"}, "ground_state": {"method": "r²SCAN+rVV10", "program": "our DFT code", "energy_above_hull_meV_per_atom": 24, "magnetic_order": "none"}, "notes_on_the_results": {"notes": ["Aligned by the mean electrostatic potential, HSE06's valence-band top lies 0.29 eV below r²SCAN+rVV10's, and its conduction-band bottom 0.28 eV above r²SCAN+rVV10's, whose gap is 0.34 eV with the supercell's settings. Unless it is said below, a deep level stays put while those edges move, so its depth changes by that edge's shift.", "At a charge of +2, it has 4 Se at 2.49 Å, where Ag had 4 Se at 2.63 Å. At a charge of 0, it has 3 Se at 2.57 to 2.67 Å and 1 Ag at 2.80 Å, where Ag had 4 Se at 2.63 Å (of which 1 Se is now 3.73 Å away), and lies 1.7 Å off the site. At a charge of +1 the defect has the localised electron. 29% of its orbital is on one Ga, with 38% in all on four Se nearby. The Ga's 4 bonds to Se, of 2.49 Å, lengthen by between 0.07 and 0.12 Å.", "These energies put the crystal 24 meV per atom above its competing phases of other formulas, which is within the functional's error, so it is taken as level with them, which narrows the chemical potentials' range or fixes them.", "The following capture's numbers are only for information, and aren't settled, since the energy of one of its two charges isn't. At a charge of +1 the defect can capture a hole from the valence-band top, which frees 0.52 eV. The atoms then move, by 3.1 amu^½ Å in mass-weighted distance, and give 0.30 eV to phonons, so the emission peaks at 0.22 eV. Of that relaxation, 0.04 eV is the correction for the cell's size, mostly for the ions' polarisation beyond it. The motion and its forces are only those within the cell. By the forces that set off that motion, the phonons' mean energy is 21 meV, and so the Huang–Rhys factor is 14. That makes the band 0.19 eV wide at half its height in the cold, and 0.30 eV at 300 K. The two states' parabolas cross 0.04 eV up, which is the classical barrier to capture without light. Any error in HSE06's gap passes into these energies.", "No run was made at a negative charge, since the search stops where PBEsol shows no level of the defect's own for more electrons, so such a state isn't ruled out.", "At a charge of +1 the electron is loosely trapped. In our tests such ones came out up to 1.1 eV deeper than in HSE06, so that charge's energy and levels aren't settled. That charge may be the lowest in mid-gap, so the energy there isn't settled.", "These numbers aren't settled, and are only for information. The charges that came out stable are +2, +1 and 0. With the Fermi level at the valence-band top, the formation energy came out at 0.79 eV at a charge of +1. A localised carrier's energy is from an orbital of the distorted cell without it, and moves with its band edge from r²SCAN to HSE06. Counted from the valence-band top, the runs put the level (+2/+1) at 0.52 eV and the level (+1/0) at 0.67 eV. In mid-gap the formation energy came out at 1.18 eV."]}, "run_times": {"this_property": ["Our DFT code, r²SCAN single point, 2 runs (6 atoms): 11 s (256 k-points) and 16 s (64 k-points) on 4 vCPUs.", "Our DFT code, r²SCAN single point with band energies, 4 runs (6 atoms): from 9 s (243 k-points, bands at 3 k-points) to 15 s (243 k-points, bands at 87 k-points) on 4 vCPUs, summing to 43 s.", "Our DFT code, HSE06 single point, 2 runs (6 atoms, 147 k-points): 32 to 40 s each on 16 vCPUs (AMD EPYC).", "Our DFT code, r²SCAN DFPT permittivity and Born charges with their ground state (6 atoms, 64 k-points): 4.3 min on 4 vCPUs (AMD EPYC).", "Our DFT code, r²SCAN DFPT Γ-point phonons with their ground state (6 atoms, 64 k-points): 12 min on 4 vCPUs (AMD EPYC).", "pydefect, finite-size charge corrections, 15 runs: 2 to 4 s each on 4 vCPUs (AMD EPYC), summing to 42 s.", "Its runs, timed or not, include those on the perfect crystal, and any on an element, but not those behind its hull of competing phases."]}}